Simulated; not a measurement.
{"formula": "RbKFeO3", "space_group": "P-1", "property": "relaxed structure and formation energy", "method": {"name": "r²SCAN+U (U = 2.5 eV on Fe)", "program": "dft", "known_error": "On oxides and halides with a U in our tests, it missed measured formation enthalpies by 0.03 eV per atom and volumes by 1% on average. Its competing phases and elements may have used any of our builds. Put on one zero, their energies agreed within 0.13 meV per atom in nine of ten, but about one magnetic run in fifty ended in another state."}, "notes": ["A learned potential took the relaxation's first steps, and DFT finished it. No distortion of lower symmetry was looked for, except any that an order of spins or orbitals brings, so the crystal may be unstable against one.", "The hull is built from a list of measured and predicted phases of these elements, in the same method. Most of those were relaxed by a learned potential and then loosely by DFT, which in a few left the potential's cell as it was.", "The energies of the metals with a U, and of O₂, F₂ and Cl₂, each have a shift that is fitted to measured formation enthalpies.", "A label such as O1 counts that element's sites, in the structure's order.", "The formation energy is relative to bcc Rb, bcc K, Fe's fitted energy and O₂'s fitted energy.", "Our list of phases has no other structure of this formula, so none was compared.", "In our tests on oxides, the gap in r²SCAN with a U missed measured ones by 0.5 eV on average, and was about as often too wide as too narrow.", "r²SCAN+U can choose the wrong magnetic order, or give one to a crystal that really has none."], "caution": "Some of these results are doubtful; see the notes after them.", "values": {"formation_energy_eV_per_atom": -1.594, "energy_above_hull_meV_per_atom": 17, "band_gap_eV": 1.31, "gap_is_direct": false, "least_direct_gap_eV": 1.33, "density_g_per_cm3": 3.89, "volume_Å3_per_atom": 16.23, "magnetic_order": "antiferromagnetic", "kind_of_order_is_decided_in_this_method": true, "net_moment_μB_per_formula_unit": 0.0, "dimensions_of_bonding": 3, "is_polar": false, "nearest_neighbours_Å": {"Fe–O": 1.78, "K–O": 2.62, "Rb–O": 2.81}, "neighbours": {"Rb": "7 O at 2.81 to 3.25 Å [1 more O at 3.62 Å]", "K": "6 O at 2.62 to 3.00 Å", "Fe": "5 O at 1.78 to 1.99 Å [FeO₅ trigonal bipyramid]", "O1": "2 Fe at 1.86 and 1.94 Å (101° apart), 2 K at 2.62 and 2.66 Å and 1 Rb at 3.21 Å", "O2": "1 Fe at 1.78 Å, 2 K at 2.68 and 3.00 Å and 4 Rb at 2.81 to 3.25 Å", "O3": "2 Fe at 1.86 and 1.99 Å (98° apart), 2 K at 2.70 and 2.72 Å and 2 Rb at 2.88 and 2.92 Å"}, "shortest_distances_of_other_pairs_Å": {"Fe–Fe": 2.91, "Rb–K": 3.31, "K–K": 3.32, "K–Fe": 3.42, "Rb–Fe": 3.46, "Rb–Rb": 3.48}, "lowest_mixture_of_other_formulas": [{"formula": "RbFeO2", "space_group": "Pbca", "share_of_atoms": 0.5, "formation_energy_eV_per_atom": -1.784, "structure_is_from": "the Materials Project"}, {"formula": "K4FeO4", "space_group": "P-1", "share_of_atoms": 0.375, "formation_energy_eV_per_atom": -1.575, "structure_is_by_analogy": true}, {"formula": "RbO2", "space_group": "I4/mmm", "share_of_atoms": 0.125, "formation_energy_eV_per_atom": -1.022, "structure_is_from": "the Materials Project"}], "energy_above_that_mixture_meV_per_atom": 17}, "structure": {"cell": {"a": 5.312, "b": 6.116, "c": 6.459, "alpha": 69.85, "beta": 84.89, "gamma": 81.8}, "sites": [["Rb", "2i", 0.238, 0.2035, 0.009], ["K", "2i", 0.2933, 0.5353, 0.3099], ["Fe", "2i", 0.2506, 0.9393, 0.596], ["O", "2i", 0.0054, 0.795, 0.5186], ["O", "2i", 0.2818, 0.7366, 0.8702], ["O", "2i", 0.4834, 0.1291, 0.6182]], "relaxed_in": "r²SCAN+U (U = 2.5 eV on Fe)", "before_relaxation": {"source": "a calculated one from the Alexandria database", "space_group": "P-1", "cell": {"a": 5.437, "b": 6.247, "c": 6.583, "alpha": 69.15, "beta": 84.58, "gamma": 81.55}, "sites": [["Rb", "2i", 0.2425, 0.2039, 0.0126], ["K", "2i", 0.2857, 0.5398, 0.3141], ["Fe", "2i", 0.2513, 0.94, 0.5964], ["O", "2i", 0.0036, 0.7938, 0.5231], ["O", "2i", 0.2748, 0.7452, 0.8753], ["O", "2i", 0.4848, 0.1336, 0.6131]]}}, "notes_on_the_results": {"notes": ["Through its 5 O, Fe shares edges with 2 Fe. That count leaves out Rb and K.", "Occupations of the d shells' natural orbitals, out of 1 for each spin, with U = 2.5 eV on Fe: Fe, majority 1.00, 0.99 × 3, 0.69 and minority 0.38, 0.27, 0.26, 0.20, 0.13.", "The electrons with a U may settle in several states, and this is the lowest that a search found in this cell.", "The band gap is indirect, from the zone-boundary point k = (0.5, 0, 0.5) to the zone-boundary point k = (0.5, 0.5, 0). The least direct gap lies at the zone-boundary point k = (0.5, 0.5, 0.5). Here k is in the reciprocal axes of the conventional cell."]}, "run_times": {"relaxation_and_ground_state": ["The learned potential PET-OMat, first guess at the structure, which DFT may not use (12 atoms): 11 s on 4 vCPUs (AMD EPYC).", "r²SCAN+U single point, 12 runs (12 atoms): from 10 s (48 k-points, light settings) to 35 s (48 k-points, spin-polarised) on 4 vCPUs (Intel Xeon), summing to 4.0 min.", "r²SCAN+U single point, 16 runs (spin-polarised): from 8 s (24 atoms, 24 k-points, light settings) to 21 s (12 atoms, 200 k-points) on 16 vCPUs, summing to 3.3 min.", "r²SCAN+U search for the lowest filling of the orbitals, 2 runs (12 atoms, 12 k-points, spin-polarised, light settings): 14 to 43 s each on 4 vCPUs (Intel Xeon).", "r²SCAN+U relaxation, 3 runs (12 atoms, 48 k-points): from 10 s (10 steps) to 15 s (spin-polarised, 6 steps) on 16 vCPUs, summing to 37 s.", "r²SCAN+U single point with band energies, 2 runs (12 atoms, 200 k-points, spin-polarised): 40 s (bands at 59 k-points) and 64 s (bands at 191 k-points) on 16 vCPUs (Intel Xeon).", "Together these used 1.9 vCPU-hours."]}}